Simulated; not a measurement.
{"formula": "Hf2NbC3", "space_group": "Pnma", "property": "optical response and colour of a metal", "method": {"name": "r²SCAN", "program": "dft", "known_error": "In our tests on 21 metals, its reflectance near 633 nm missed the measured one by 4 percentage points in the median, but by 19 to 28 in copper, TiN and AuAl₂, and in an earlier test by 38 in VN."}, "notes": ["The spectrum is that of independent particles, without local fields or spin–orbit coupling. The free electrons' damping isn't calculated, but taken as 0.1 eV. The transitions between bands are smeared by 0.1 eV, and their lifetimes, which would smooth peaks and dips, are left out.", "A reflectance is a flat surface's at normal incidence, and the colour is that of its mirror reflection in daylight. They and ε are means over polarisations. The film is free-standing and has that mean ε, and the sunlight is AM1.5G. The sphere is far smaller than the wavelength, and a value for a range is a mean over photon energy. The dip is the lowest clear local minimum from 390 to 750 nm, and its place is only rough.", "The lowest plasmon is taken as the first energy at which ε₁ rises through zero with an ε₂ under 2, or under 5 if that zero is sharp. The strongest peak of energy loss can lie far higher. Over 8 eV ε₁ often grazes zero, so the plasmon can be many eV wide, and another zero could have counted. Its energy hasn't been tested against measurement."], "values": {"unscreened_plasma_energy_of_free_electrons_eV": 4.56, "least_unscreened_plasma_energy_over_polarisations_eV": 4.1, "polarisation_of_plasmon_and_onset": "along b", "lowest_plasmon_eV": 21.87, "interband_onset_eV": null, "reflectance_percent": {"450 nm": 39, "550 nm": 36, "633 nm": 31, "650 nm": 31}, "permittivity_at_633_nm": {"ε1": 7.0, "ε2": 7.5}, "dip_in_reflectance": {"wavelength_nm": 700, "reflectance_percent": 29}, "interband_ε2": {"0.5 eV": 58, "0.75 eV": 20, "1 eV": 11, "1.25 eV": 7.8, "1.5 eV": 6.6, "2 eV": 7.5, "3 eV": 12, "5 eV": 10}, "colour_CIELAB": {"L*": 66, "a*": -3, "b*": -5, "C*": 5}, "sunlight_absorbed_by_an_opaque_piece_percent": 51, "daylight_through_a_10_nm_film_percent": 40, "width_of_hyperbolic_range_eV": 0.0, "absorption_of_a_small_sphere_in_water_um2_per_um3": {"400 to 700 nm": 11, "700 to 1350 nm": 12}, "mean_interband_ε2_from_800_to_2500_nm": 17}, "structure": {"cell": {"a": 6.478, "b": 4.583, "c": 9.721}, "sites": [["Hf", "4c", 0.1239, 0.25, 0.2493], ["Hf", "4c", 0.1266, 0.25, 0.9171], ["Nb", "4c", 0.124, 0.25, 0.5844], ["C", "4c", 0.3719, 0.25, 0.4179], ["C", "4c", 0.3753, 0.25, 0.7507], ["C", "4c", 0.3778, 0.25, 0.0817]], "relaxed_in": "r²SCAN", "starting_structure": "a calculated one from the Alexandria database"}, "ground_state": {"method": "r²SCAN", "program": "dft", "energy_above_hull_meV_per_atom": 5, "magnetic_order": "none"}, "notes_on_the_results": {"notes": ["The free electrons' plasma energy is 4.56 eV (4.7 along a, 4.9 along b and 4.1 along c). The plasmon is given for light polarised along b, where the crystal conducts best. That polarisation's ε₁ first rises through zero at 1.49 eV, but with an ε₂ of 7.6 that is too damped to count as a plasmon. The lowest zero that is sharp, or has little loss, is the plasmon at 21.87 eV.", "Up to 8 eV, the mean ε₂ of the transitions between bands has a local peak of 13 at 3.6 eV. For light polarised along b, the ε₂ of the transitions between bands is already over 1 at 0.3 eV, the lowest energy that is looked at, so no onset is given. A clear window, in which it stays under 1 just above the plasmon, is looked for only where the plasmon lies under 5 eV.", "At 633 nm, depending on the polarisation, it reflects 30% along a, 34% along b and 31% along c, a contrast of 4 points.", "Between 0.5 and 5 eV, a small sphere of it in water absorbs with its most prominent peak at 1.45 eV, where its cross-section for each volume is 20 μm² per μm³ and ε is −2.6 + 6.7i for the polarisation that absorbs most. By 5 eV that cross-section has risen further, to 44. The sphere's plasmon needs ε₁ near −3.5 and a small ε₂.", "From 5.95 eV to 6.56 eV, ε₁ is negative for one polarisation and positive for another, and that is the widest of several such stretches. But to count as hyperbolic it has to be larger in size than ε₂ in both, and no such range is 0.05 eV wide. Within that stretch it comes nearest at 6.40 eV, where ε is 0.79 + 8.0i along a, −0.20 + 7.9i along b and 0.60 + 7.6i along c."]}, "run_times": {"this_property": ["r²SCAN single point with independent-particle optics (24 atoms, 210 k-points, 105-point k-mesh for the optics, 311 bands, k·p interpolation between the k-points): 1.7 min on 16 vCPUs (AMD EPYC)."]}}